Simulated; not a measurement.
{"formula": "YSF", "space_group": "P4/nmm", "property": "dielectric response", "method": {"name": "r²SCAN perturbation theory, at 0 K", "program": "dft", "known_error": "In our tests against measurements, in r²SCAN, electronic permittivities of main-group and closed-shell compounds were typically 4% too high (65 crystals), and static ones under 20 were 4% off (85, mostly measured at room temperature)."}, "notes": ["The indices and the reflectance, at normal incidence, hold well below the gap and above the vibrations, and the polarisability is by Clausius and Mossotti's relation. A single permittivity is a mean over directions, and the single index and the reflectance follow from the mean electronic permittivity. The principal indices are listed lowest first, and the birefringence is their spread.", "Tensors have x along a and y in the plane of a and b, and a Born tensor is that of the atom at its site's listed position, with a row for each direction of the field.", "The listed frequencies are harmonic, at Γ and transverse, with each degenerate set given once. Stability away from Γ wasn't calculated.", "The remaining notes are on the crystal's structure and ground state.", "The gap in r²SCAN is typically 20 to 30% too narrow, by our tests."], "caution": "Some of these results are doubtful; see the notes after them.", "structure": {"origin_choice": 2, "cell": {"a": 3.777, "c": 6.822}, "sites": [["Y", "2c", 0.25, 0.25, 0.227], ["S", "2c", 0.25, 0.25, 0.6457], ["F", "2a", 0.75, 0.25, 0]], "relaxed_in": "r²SCAN", "starting_structure": "a calculated one from the Materials Project"}, "values": {"static_permittivity": 15.5, "electronic_permittivity": 5.34, "ionic_permittivity": 10.2, "refractive_index": 2.31, "principal_refractive_indices": [2.11, 2.404, 2.404], "birefringence": 0.294, "reflectance_below_the_gap": 0.157, "electronic_polarisability_Å3_per_formula_unit": 6.87, "static_permittivity_tensor": [[16.1, 0, 0], [0, 16.1, 0], [0, 0, 14.4]], "electronic_permittivity_tensor": [[5.78, 0, 0], [0, 5.78, 0], [0, 0, 4.45]], "born_charges_e": [{"site": "Y", "mean": 3.89, "tensor": [[3.98, 0, 0], [0, 3.98, 0], [0, 0, 3.71]]}, {"site": "S", "mean": -2.23, "tensor": [[-2.64, 0, 0], [0, -2.64, 0], [0, 0, -1.41]]}, {"site": "F", "mean": -1.65, "tensor": [[-1.33, 0, 0], [0, -1.33, 0], [0, 0, -2.29]]}], "infrared_active_frequencies_cm-1": [202, 210, 226, 367], "permittivity_that_each_adds": [2.17, 3.09, 4.73, 0.23], "other_optical_frequencies_cm-1": [113, 211, 268, 273, 287, 331], "highest_polar_longitudinal_frequency_cm-1": 436}, "ground_state": {"method": "r²SCAN", "program": "dft", "energy_above_hull_meV_per_atom": 0, "magnetic_order": "none"}, "notes_on_the_results": {"notes": ["The k-mesh may be coarse for the vibrations. It wasn't refined further, since a small error in their forces would change the static permittivity by under 4%.", "Of the 10.2 that the ions add to the mean permittivity, 4.73 comes from the vibration at 226 cm⁻¹ (kinetic energy 75% S and 25% Y), 3.09 from that at 210 cm⁻¹ (44% S, 36% Y and 19% F) and 2.17 from that at 202 cm⁻¹ (86% F and 12% Y). The polar vibrations' mean frequency, weighted by what each adds and taken over inverse squares, is 217 cm⁻¹.", "The lowest optical vibration's kinetic energy is 91% Y, and the highest one's 67% F and 33% S.", "The structure's symmetry forbids piezoelectricity.", "The remaining notes are on the crystal's structure and ground state.", "Only estimates put some other structures of this formula higher, so one may still be lower. They rest partly on a stored DFT result in the DFT code's r²SCAN, and partly on a structure that a learned potential relaxed, and DFT didn't."]}, "run_times": {"this_property": ["r²SCAN DFPT Γ-point phonons, permittivity and Born charges with their ground state (6 atoms, 150 k-points, further k-points of its own for the field's response): 30 s on 4 vCPUs (AMD EPYC)."]}}